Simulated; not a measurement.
{"formula": "Ge", "crystal": "Ge", "space_group": "Fd-3m", "property": "how much a point defect lowers the lattice thermal conductivity", "of": {"defect": "Ru on Ge's site", "site": "8a (0.125, 0.125, 0.125)", "charge": 0, "unpaired_electrons": 0, "guest's_distance_from_that_site_in_r²SCAN_Å": 0.0, "masses_amu": {"Ru": 101.1, "Ge": 72.6}, "1e20_per_cm3_as_percent_of_the_atoms": 0.23}, "series": ["Defects on Ge's site in Ge, at a charge of 0, as scatterers of heat", "Ru on Ge's site in Ge, at each charge, as a scatterer of heat", "Ru on Ge's site in different crystals, at a charge of 0, as a scatterer of heat"], "method": {"programs": "VASP 6.6.1 for the forces, phono3py 4.13 for three-phonon scattering and the Boltzmann equation, FourPhonon 1.3 for four-phonon scattering, and our own scripts for the sum over the three lowest branches, isotope scattering (by Tamura's formula), relaxations, force constants and T-matrix", "steps": ["The defect's spin and starting structure were taken from a separate search of ours in VASP, among several structures. By that search's energies in r²SCAN, set against HSE06's band edges, this is its stable charge for Fermi levels from 0 to 0.58 eV above the valence-band top, in a gap of 0.76 eV.", "It was relaxed in r²SCAN in supercells of 64 and 216 sites, and from r²SCAN's structure in HSE06 and in PBEsol in 64, each at that method's own lattice constants. Since one k-point can distort a defect in the small supercell, r²SCAN relaxed it there with 4 symmetric ones, and the force that one alone then leaves was taken out of the other two methods' relaxations. Its distances and stretching constants are given for the large supercell in r²SCAN, and for the small one in the other two.", "In each of those, force constants were calculated for the guest and its first neighbours, and for any far-moved or spin-bearing atoms and their neighbours, by moves of ±0.02 Å, with symmetry used for equivalent atoms. In r²SCAN's small supercell that was done for the nearest 17 atoms, out to about the second neighbours, and every method takes the outer ones' part from there. HSE06 and PBEsol take the change from the small supercell to the large one from r²SCAN. Further out, to about 11 Å, the change in the force constants comes from the defect's strain and the pure crystal's third-order constants.", "Each phonon's rate of scattering is the T-matrix's, which holds to all orders for one defect in an endless crystal (after Mingo and others, 2010). It's averaged over the defect's orientations, multiplied by the concentration, and added to the phonon's other rates. A rate that is given for a frequency is a weighted mean over the phonons within about 12% of it, each scaled to it as the fourth power (or within about 20% and as the square, for the pure crystal's). So near a sharp resonance it can be far from the rate at that very frequency. Mass and bonds interfere, so their separate parts don't add up to the whole. A resonance here is a frequency at which one scattering channel's phase shift rises through an odd multiple of π/2, where that channel scatters as strongly as it can. It may be sharp or very broad, and is counted only if the shift goes on by at least 0.1π before it falls back. The shifts are found with the crystal's spectrum smoothed over about 0.2% of its highest frequency, so a resonance that needs a sharper feature of that spectrum, such as a flat band's edge, isn't counted. In 200 tests on coarser grids of frequencies and wavevectors, 96% gave the same result within 3%. In the others the lowest resonance moved by up to 60%, or was found on only one grid.", "The pure crystal was relaxed in each method, at 0 K and with no thermal expansion. HSE06's was relaxed in r²SCAN with the hybrid's change in the forces and stress added, as found in a supercell of 64 atoms.", "Its harmonic force constants come from moving each atom by ±0.02 Å, in r²SCAN in a supercell of 216 atoms. HSE06's and PBEsol's are those, plus the method's own difference from r²SCAN in 64 atoms. Each supercell has one k-point, away from Γ, and a cutoff of 420 eV. The host's Ge has its d shell in the PAW core.", "Its third- and fourth-order constants were fitted to the forces in small, randomly shaken supercells, in r²SCAN and in PBEsol. HSE06 has no fit of its own. It takes r²SCAN's, with the third order multiplied by 1.01, the ratio of the two methods' cubic forces in one shaken supercell.", "The conductivity is the lattice's alone, with three-phonon, four-phonon and natural isotope scattering, and is a mean over directions unless one is named. Relaxation times were summed over a mesh of 29,791 wavevectors, except in the three lowest branches, which our own script summed over 6,000 distinct ones that crowd towards Γ. There the three- and four-phonon rates are interpolated, with the three-phonon ones near Γ calculated on meshes two and four times as fine. For longer waves than were calculated, both are taken to fall as the square of the frequency. What the full solution of the Boltzmann equation adds to the relaxation times' result was taken from a mesh of 9,261 wavevectors, and the tunnelling between branches was added."], "known_error": "This method missed our pass mark against measurements at 300 K. For 11 impurities that give few free carriers, r²SCAN's added thermal resistivity is typically off by a factor of 1.6, either way, where the mark was 1.5. The worst three are off by 2.5 to 3, and the conductivity itself typically by 22%. Of 21 pairs of their samples that differ clearly, 15 are in the right order. A twelfth impurity gave no result. The change in the force constants is cut off beyond the nearest atoms, in every method alike. Against r²SCAN's own forces for a frozen sound wave, on ten dopants, that put the bonds' part of the scattering off by about 10% in the middle of the acoustic band, and by a typical factor of 1.5 (2.7 at worst) at the lowest frequencies tested, either way. Against published calculations of 12 defects, r²SCAN's added resistivity is within 40% for nine. For three shallow dopants it's about two to four times smaller than theirs, which we haven't explained."}, "results": {"r²SCAN": {"mean_conductivity_at_300_K_W_per_m_K": {"pure": 57.9, "1e17 per cm³": 57.9, "1e18 per cm³": 57.7, "1e19 per cm³": 56.1, "1e20 per cm³": 46.6, "1e21 per cm³": 26.5}, "defects_per_cm3_that_lower_it_by": {"a tenth": 3.9e+19, "half": 7.6e+20}, "with_1e20_defects_per_cm3": {"fall_at_300_K_percent": 20, "added_thermal_resistivity_at_300_K_m_K_per_kW": 4.2, "conductivity_at_300_K_with_part_of_the_scattering_W_per_m_K": {"the change of mass alone": 54.7, "the change of the bonds alone": 49.0}, "other_conductivities_W_per_m_K": {"at 200 K": {"pure": 90.7, "with_defects": 68.8}, "at 400 K": {"pure": 42.4, "with_defects": 35.5}, "at 600 K": {"pure": 27.0, "with_defects": 23.8}, "with boundaries that limit free paths to 20 nm, at 300 K": {"pure": 8.64, "with_defects": 7.48}, "with boundaries that limit free paths to 100 nm, at 300 K": {"pure": 19.9, "with_defects": 15.6}, "with boundaries that limit free paths to 1000 nm, at 300 K": {"pure": 37.5, "with_defects": 28.5}}, "below_which_half_of_the_heat_is_carried_by_relaxation_times_at_300_K": {"frequency_THz": {"pure": 1.7}, "free_path_nm": {"pure": 270}}, "mean_scattering_rates_of_phonons_at_300_K_per_ns": {"0.5 THz": {"by_the_defects": 0.0086, "by_their_mass_alone": 0.0017, "by_their_bonds_alone": 0.0068, "in_the_pure_crystal": 0.72}, "1 THz": {"by_the_defects": 0.16, "by_their_mass_alone": 0.033, "by_their_bonds_alone": 0.12, "in_the_pure_crystal": 3.2}, "1.5 THz": {"by_the_defects": 1.2, "by_their_mass_alone": 0.26, "by_their_bonds_alone": 0.88, "in_the_pure_crystal": 8.7}, "2 THz": {"by_the_defects": 18, "by_their_mass_alone": 2.6, "by_their_bonds_alone": 9.2, "in_the_pure_crystal": 21}, "3 THz": {"by_the_defects": 41, "by_their_mass_alone": 3.8, "by_their_bonds_alone": 36, "in_the_pure_crystal": 58}, "4 THz": {"by_the_defects": 9.1, "by_their_mass_alone": 1.4, "by_their_bonds_alone": 7.6, "in_the_pure_crystal": 55}}}, "lowest_resonance": "none up to 5 THz, below which over 90% of the pure crystal's heat is carried", "the_guest's_neighbours": [{"to": "4 Ge", "distance_Å": 2.37, "stretching_constant_eV_per_Å2": 9.8}], "Ge's_neighbours_in_the_pure_crystal": [{"to": "4 Ge", "distance_Å": 2.46, "stretching_constant_eV_per_Å2": 6.8}], "principal_stiffnesses_against_moving_that_atom_alone_eV_per_Å2": {"Ru": [17.0, 17.0, 17.0], "Ge in the pure crystal": [11.7, 11.7, 11.7]}}, "HSE06": {"mean_conductivity_at_300_K_W_per_m_K": {"pure": 63.6, "1e17 per cm³": 63.6, "1e18 per cm³": 63.4, "1e19 per cm³": 61.4, "1e20 per cm³": 50.5, "1e21 per cm³": 28.8}, "defects_per_cm3_that_lower_it_by": {"a tenth": 3.4e+19, "half": 7.3e+20}, "with_1e20_defects_per_cm3": {"fall_at_300_K_percent": 21, "added_thermal_resistivity_at_300_K_m_K_per_kW": 4.1, "conductivity_at_300_K_with_part_of_the_scattering_W_per_m_K": {"the change of mass alone": 60.0, "the change of the bonds alone": 53.3}, "other_conductivities_W_per_m_K": {"at 200 K": {"pure": 99.6, "with_defects": 74.6}, "at 400 K": {"pure": 46.5, "with_defects": 38.4}, "at 600 K": {"pure": 29.7, "with_defects": 25.9}, "with boundaries that limit free paths to 20 nm, at 300 K": {"pure": 8.86, "with_defects": 7.61}, "with boundaries that limit free paths to 100 nm, at 300 K": {"pure": 20.7, "with_defects": 15.9}, "with boundaries that limit free paths to 1000 nm, at 300 K": {"pure": 39.8, "with_defects": 29.5}}, "below_which_half_of_the_heat_is_carried_by_relaxation_times_at_300_K": {"frequency_THz": {"pure": 1.7}, "free_path_nm": {"pure": 320}}, "mean_scattering_rates_of_phonons_at_300_K_per_ns": {"0.5 THz": {"by_the_defects": 0.008, "by_their_mass_alone": 0.0016, "by_their_bonds_alone": 0.0063, "in_the_pure_crystal": 0.64}, "1 THz": {"by_the_defects": 0.16, "by_their_mass_alone": 0.031, "by_their_bonds_alone": 0.12, "in_the_pure_crystal": 2.8}, "1.5 THz": {"by_the_defects": 1.2, "by_their_mass_alone": 0.24, "by_their_bonds_alone": 0.86, "in_the_pure_crystal": 8.0}, "2 THz": {"by_the_defects": 24, "by_their_mass_alone": 2.4, "by_their_bonds_alone": 11, "in_the_pure_crystal": 18}, "3 THz": {"by_the_defects": 42, "by_their_mass_alone": 3.9, "by_their_bonds_alone": 37, "in_the_pure_crystal": 58}, "4 THz": {"by_the_defects": 12, "by_their_mass_alone": 1.7, "by_their_bonds_alone": 11, "in_the_pure_crystal": 53}}}, "lowest_resonance": "none up to 5 THz, below which over 90% of the pure crystal's heat is carried", "the_guest's_neighbours": [{"to": "4 Ge", "distance_Å": 2.38, "stretching_constant_eV_per_Å2": 9.6}], "Ge's_neighbours_in_the_pure_crystal": [{"to": "4 Ge", "distance_Å": 2.46, "stretching_constant_eV_per_Å2": 7.2}], "principal_stiffnesses_against_moving_that_atom_alone_eV_per_Å2": {"Ru": [16.7, 16.7, 16.7], "Ge in the pure crystal": [12.1, 12.1, 12.1]}}, "PBEsol": {"mean_conductivity_at_300_K_W_per_m_K": {"pure": 48.4, "1e17 per cm³": 48.4, "1e18 per cm³": 48.3, "1e19 per cm³": 46.8, "1e20 per cm³": 38.3, "1e21 per cm³": 21.5}, "defects_per_cm3_that_lower_it_by": {"a tenth": 3.5e+19, "half": 6.9e+20}, "with_1e20_defects_per_cm3": {"fall_at_300_K_percent": 21, "added_thermal_resistivity_at_300_K_m_K_per_kW": 5.4, "conductivity_at_300_K_with_part_of_the_scattering_W_per_m_K": {"the change of mass alone": 46.1, "the change of the bonds alone": 40.0}, "other_conductivities_W_per_m_K": {"at 200 K": {"pure": 77.1, "with_defects": 57.0}, "at 400 K": {"pure": 35.0, "with_defects": 29.0}, "at 600 K": {"pure": 21.8, "with_defects": 19.1}, "with boundaries that limit free paths to 20 nm, at 300 K": {"pure": 7.3, "with_defects": 6.21}, "with boundaries that limit free paths to 100 nm, at 300 K": {"pure": 16.0, "with_defects": 12.3}, "with boundaries that limit free paths to 1000 nm, at 300 K": {"pure": 30.3, "with_defects": 22.5}}, "below_which_half_of_the_heat_is_carried_by_relaxation_times_at_300_K": {"frequency_THz": {"pure": 1.4}, "free_path_nm": {"pure": 370}}, "mean_scattering_rates_of_phonons_at_300_K_per_ns": {"0.5 THz": {"by_the_defects": 0.018, "by_their_mass_alone": 0.0022, "by_their_bonds_alone": 0.016, "in_the_pure_crystal": 0.77}, "1 THz": {"by_the_defects": 0.36, "by_their_mass_alone": 0.045, "by_their_bonds_alone": 0.31, "in_the_pure_crystal": 3.5}, "1.5 THz": {"by_the_defects": 4.1, "by_their_mass_alone": 0.51, "by_their_bonds_alone": 3.0, "in_the_pure_crystal": 12}, "2 THz": {"by_the_defects": 42, "by_their_mass_alone": 4.2, "by_their_bonds_alone": 28, "in_the_pure_crystal": 34}, "3 THz": {"by_the_defects": 53, "by_their_mass_alone": 3.6, "by_their_bonds_alone": 51, "in_the_pure_crystal": 80}, "4 THz": {"by_the_defects": 5.7, "by_their_mass_alone": 1.2, "by_their_bonds_alone": 3.6, "in_the_pure_crystal": 99}}}, "lowest_resonance": {"frequency_THz": 2.1}, "the_guest's_neighbours": [{"to": "4 Ge", "distance_Å": 2.37, "stretching_constant_eV_per_Å2": 9.8}], "Ge's_neighbours_in_the_pure_crystal": [{"to": "4 Ge", "distance_Å": 2.47, "stretching_constant_eV_per_Å2": 6.6}], "principal_stiffnesses_against_moving_that_atom_alone_eV_per_Å2": {"Ru": [16.7, 16.7, 16.7], "Ge in the pure crystal": [10.9, 10.9, 10.9]}}}, "agreement": "At 300 K, 1e20 of these defects per cm³ lower the mean conductivity by 20% in r²SCAN, 21% in HSE06 and 21% in PBEsol. So the methods roughly agree on the added resistivity, whose largest value is 1.32 times the smallest. Beside that of the Ge that it replaces, the guest's mean stiffness is 45% higher in r²SCAN, 38% higher in HSE06 and 53% higher in PBEsol. In every method the change of the bonds alone scatters more than that of mass. The lowest resonance is at 2.1 THz in PBEsol, but r²SCAN and HSE06 have none in the range that was searched.", "structure": {"host": {"cell_in_Å": {"r²SCAN": {"a": 5.68}, "HSE06": {"a": 5.675}, "PBEsol": {"a": 5.701}}, "sites_in_r²SCAN": [["Ge", "8a", 0.125, 0.125, 0.125]], "origin_choice": 2, "starting_structure": "a measured one from the Crystallography Open Database"}, "the_guest's_place_in_r²SCAN_as_fractions_of_the_cell": [0.125, 0.125, 0.125], "nearby_atoms_in_r²SCAN_in_Å_from_the_guest_with_x_along_a_and_y_in_the_plane_of_a_and_b": [["Ru", 0.0, 0.0, 0.0], ["Ge", 1.37, -1.37, 1.37], ["Ge", 1.37, 1.37, -1.37], ["Ge", -1.37, -1.37, -1.37], ["Ge", -1.37, 1.37, 1.37], ["Ge", 0.0, 2.83, 2.83], ["Ge", 0.0, -2.83, -2.83], ["Ge", -2.83, -2.83, 0.0], ["Ge", -2.83, 0.0, 2.83], ["Ge", 2.83, 2.83, 0.0], ["Ge", 2.83, 0.0, -2.83], ["Ge", 0.0, 2.83, -2.83], ["Ge", -2.83, 0.0, -2.83], ["Ge", -2.83, 2.83, 0.0], ["Ge", 0.0, -2.83, 2.83], ["Ge", 2.83, -2.83, 0.0], ["Ge", 2.83, 0.0, 2.83]]}, "notes": {"on all the methods": ["These values are for this defect alone, spread at random, with no clusters or precipitates. The higher concentrations may be far more than the crystal can dissolve.", "Spin–orbit coupling is left out.", "In r²SCAN, the added resistivity at 1e20 per cm³ changes by 1.8% without the finest mesh of wavevectors, by relaxation times, and by 1% if the second neighbours' own force constants come from the strain alone.", "In the small supercell, one k-point leaves a force of up to 0.14 eV/Å in r²SCAN on the structure that was relaxed with several. So the defect feels its periodic images strongly there, and the other methods' differences from r²SCAN are less sure.", "The pure crystal's band gap closes, or nearly so, at Γ in PBEsol. The supercells' k-points avoid Γ, and have a gap.", "The pure crystal's own force constants and scattering rates were calculated once beforehand, in 178 core-hours, which the runs below leave out."], "on r²SCAN": ["Left free, it lost some of the symmetry of r²SCAN's structure in the small supercell, but gained only 3 meV by that. The single k-point lacks that symmetry too and is the likely cause, so it was relaxed again with the symmetry held, and that is the structure used."], "on PBEsol": ["Its highest filled level lies only 0.37 eV below the lowest empty one of that spin. The force constants are sensitive to that gap, and phonons may also scatter by exciting the electrons, which is left out.", "Left free, it lost some of the symmetry of r²SCAN's structure in the small supercell, but gained under 1 meV by that. The single k-point lacks that symmetry too and is the likely cause, so it was relaxed again with the symmetry held, and that is the structure used."]}, "run_times": ["r²SCAN relaxation in VASP, 3 runs (64 to 216 atoms): 516 to 846 s each on 32 vCPUs (AMD EPYC, Intel Xeon).", "r²SCAN relaxation in VASP (64 atoms): 125 s on 16 vCPUs (AMD EPYC).", "r²SCAN force constants in VASP (64 atoms): 795 s on 16 vCPUs (Intel Xeon).", "the change in the force constants, and the supercell's stability, 4 runs: 1 to 2 s each on 4 vCPUs (AMD EPYC, Intel Xeon).", "r²SCAN force constants in VASP, 2 runs (216 atoms): 1,146 to 1,395 s each on 32 vCPUs (AMD EPYC, Intel Xeon).", "the change in the force constants, matched between the supercells, 3 runs: 1 to 2 s each on 4 vCPUs (AMD EPYC).", "the T-matrix, and the Boltzmann equation in phono3py, 3 runs: 277 to 482 s each on 16 vCPUs (AMD EPYC, Intel Xeon).", "the scattering's phase shifts, for any resonances, 3 runs: 90 to 147 s each on 16 vCPUs (AMD EPYC, Intel Xeon).", "HSE06 relaxation in VASP (64 atoms): 447 s on 16 vCPUs (AMD EPYC).", "HSE06 force constants in VASP (64 atoms): 1,584 s on 16 vCPUs (AMD EPYC).", "PBEsol relaxation in VASP, 2 runs (64 atoms): 63 s each on 16 vCPUs (AMD EPYC, Intel Xeon).", "PBEsol force constants in VASP (64 atoms): 164 s on 16 vCPUs (Intel Xeon)."]}